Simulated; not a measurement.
{"material": "amorphous Ti₈₅Bi₈Si₇ oxide", "family": "optical oxide films and glasses", "design": {"base": "Ti", "second": "Bi", "second_percent": 8, "third": "Si", "third_percent": 7, "fourth": null, "fourth_percent": 0}, "nominal_atomic_percent": {"Bi": 2.7, "O": 66.22, "Si": 2.36, "Ti": 28.72}, "method": "One cell of this glass, which learned potentials quenched from the melt and DFT then relaxed. One cell's values scatter about the glass's. Springs kept the hot anions from pairing. So fast a quench leaves more disorder than a real glass has, and the composition may really crystallise or unmix. VASP then calculated the cells in r²SCAN+rVV10 at one k-point, without spin. A cell counts as relaxed if no force is over 0.15 eV/Å. A learned potential proposes how the ions follow a strain or a field, and directions in which it slides are pinned. That can leave one cell's modulus a fifth too high. The moduli are Voigt's averages, an upper bound. Neighbours are counted within 1.32 times the cation's usual distance to its three nearest anions, and their means are over the cations. The mean bond length averages each kind of bond's median. The formation energy is from the elements' crystals and molecules, whose runs had their own cutoff and k-meshes, with no correction. The electrons' responses are plain r²SCAN's. The spectrum is of independent electrons on a finer mesh, with the empty bands raised by HSE06's shift. Tauc's line is fitted where α is 30,000 to 200,000 per cm, and no gap is given where it ends well below the cells' lowest transitions. The index is at 633 nm, from ε∞ in a finite field, with that spectrum's dispersion.", "check_against_measurements": {"summary": "Against measurements on dense films and bulk glasses of oxides and oxynitrides, this method's mean error, and its root-mean-square error in a change, were: density 1% low and 5% (45 cases); Young's modulus 18% low and 21% (29 cases); index 1% high and 3% (34 cases); dielectric constant κ 3% low and 37% (76 cases); Tauc gap 13% low and 23% (31 cases, and 1 with no value). Over amorphous materials of all sorts, they were 1% high and 2% for 50 bond lengths, and 1% high and 13% for 53 coordination numbers. No formation energy or thermal conductivity was compared.", "properties": {"density": {"bar": "met", "least_change_taken_as_resolved": "12%"}, "Young's modulus": {"bar": "missed, with an error in a change of 21% (23% among films), against a bar of 11% and 64% for predicting no change", "least_change_taken_as_resolved": "26%"}, "refractive index": {"bar": "missed, with an error in a change of 4.1% among films, against a bar of 3.5% and 19% for predicting no change", "least_change_taken_as_resolved": "7%"}, "dielectric constant κ": {"bar": "missed, with an error in a change of 37% (45% among films), against a bar of 15% and 90% for predicting no change", "least_change_taken_as_resolved": "57%"}, "Tauc gap": {"bar": "missed, with an error in a change of 23%, against a bar of 9% and 39% for predicting no change", "least_change_taken_as_resolved": "26%"}, "mean bond length": {"bar": "missed, with an error in a change of 2.7% among films, against a bar of 2% and 22% for predicting no change", "least_change_taken_as_resolved": "4%"}, "mean coordination number": {"bar": "missed, with an error in a change of 13% (15% among films), against a bar of 10% and 69% for predicting no change", "least_change_taken_as_resolved": "17%"}}}, "atoms_in_the_cell": {"Bi": 2, "O": 67, "Si": 3, "Ti": 29}, "density_g_per_cm3": 4.11, "mean_coordination": 5.471, "mean_bond_length_angstrom": 1.945, "formation_energy_ev_per_atom": -3.159, "static_dielectric_constant": 25.325, "refractive_index": 2.324, "tauc_gap_ev": 4.09, "electronic_dielectric_constant": 5.086, "hse06_gap_between_levels_at_gamma_ev": 4.108, "failures": ["It gave no elastic constants. They came out unstable, which this method's noise can cause."], "structure_from_the_learned_potential": {"cubic_cell_side_angstrom": 10.64, "positions_angstrom": {"Bi": [[0.079, 4.279, 2.703], [3.323, 6.055, 2.252]], "O": [[7.08, 6.258, 0.369], [0.895, 6.005, 9.185], [5.883, 9.344, 0.3], [5.805, 9.71, 5.302], [7.405, 0.169, 7.671], [1.133, 5.337, 1.074], [4.362, 7.4, 0.892], [3.062, 9.927, 1.349], [0.401, 1.706, 7.932], [0.929, 3.451, 9.77], [5.061, 2.222, 1.49], [5.427, 4.806, 7.197], [1.626, 2.677, 5.309], [6.189, 6.702, 5.355], [9.011, 4.476, 1.128], [3.869, 8.724, 9.312], [5.103, 5.017, 2.233], [9.854, 1.636, 4.697], [0.425, 10.371, 10.247], [7.31, 3.193, 2.61], [9.01, 9.638, 4.097], [10.001, 2.293, 2.087], [5.235, 2.081, 6.736], [7.149, 1.428, 4.963], [4.366, 7.99, 3.362], [0.783, 8.034, 4.324], [9.454, 2.171, 10.014], [3.663, 4.224, 5.186], [1.825, 9.09, 8.158], [0.237, 7.248, 6.695], [1.538, 5.503, 4.884], [5.158, 6.188, 9.029], [3.102, 8.496, 5.665], [9.285, 4.408, 4.759], [8.645, 2.783, 7.102], [2.941, 1.029, 3.384], [0.236, 4.449, 7.223], [2.361, 3.772, 2.74], [5.613, 10.59, 2.588], [9.298, 9.493, 1.716], [9.119, 4.857, 9.086], [8.036, 0.885, 2.273], [9.528, 7.151, 1.337], [0.745, 10.578, 2.735], [3.122, 4.94, 10.078], [8.98, 7.265, 4.602], [4.9, 2.34, 9.435], [6.931, 4.079, 5.146], [7.634, 6.037, 3.052], [2.755, 5.846, 7.197], [4.955, 2.488, 4.113], [1.766, 1.602, 1.024], [8.065, 6.085, 6.93], [9.418, 7.455, 9.408], [3.068, 3.327, 7.68], [7.02, 1.176, 0.138], [6.863, 3.614, 0.163], [1.227, 8.135, 0.172], [0.375, 10.184, 5.873], [2.713, 0.564, 6.734], [8.918, 8.798, 6.961], [7.03, 8.576, 2.32], [2.612, 0.782, 9.374], [8.512, 9.723, 10.139], [4.879, 7.88, 7.037], [6.782, 7.969, 8.654], [4.803, 10.575, 7.753]], "Si": [[1.509, 4.901, 10.216], [2.155, 0.452, 2.113], [5.846, 2.334, 0.082]], "Ti": [[9.829, 3.179, 8.432], [5.294, 3.618, 5.745], [6.816, 4.897, 1.832], [3.859, 1.563, 8.119], [8.031, 9.253, 8.402], [3.838, 4.972, 8.344], [1.043, 1.11, 6.316], [1.889, 4.339, 6.286], [6.27, 6.551, 7.342], [9.745, 0.541, 3.2], [6.12, 1.744, 2.955], [9.961, 8.758, 5.452], [8.474, 2.782, 5.317], [1.674, 7.21, 5.55], [8.476, 2.505, 0.952], [5.007, 8.135, 5.14], [3.047, 2.766, 3.979], [4.781, 9.155, 1.919], [2.139, 9.412, 9.918], [6.26, 0.508, 6.365], [8.767, 5.974, 0.013], [3.481, 9.277, 7.379], [5.261, 7.765, 9.989], [1.007, 1.508, 10.024], [7.483, 10.098, 1.075], [8.594, 7.976, 2.862], [10.164, 6.168, 8.045], [10.105, 8.664, 0.188], [7.99, 5.744, 4.998]]}}, "structure_relaxed_by_dft": {"cubic_cell_side_angstrom": 10.617, "positions_angstrom": {"Bi": [[0.027, 4.271, 2.74], [3.252, 5.876, 1.92]], "O": [[7.134, 6.276, 0.367], [1.031, 6.062, 9.107], [5.883, 9.332, 0.24], [5.808, 9.556, 5.298], [7.347, 0.237, 7.644], [0.899, 5.293, 0.983], [4.439, 7.424, 0.875], [3.072, 9.937, 1.334], [0.385, 1.663, 7.867], [1.045, 3.449, 9.612], [5.009, 2.247, 1.431], [5.507, 4.619, 7.289], [1.654, 2.708, 5.306], [6.071, 6.546, 5.366], [8.96, 4.462, 1.168], [3.817, 8.67, 9.28], [5.135, 5.02, 2.207], [9.859, 1.647, 4.705], [0.398, 10.361, 10.239], [7.282, 3.191, 2.576], [8.908, 9.738, 4.158], [9.967, 2.298, 2.103], [5.193, 1.979, 6.694], [7.129, 1.42, 4.953], [4.313, 8.028, 3.341], [0.442, 7.981, 4.049], [9.528, 2.217, 10.012], [3.708, 4.218, 5.225], [1.763, 9.058, 8.144], [0.239, 7.259, 6.586], [1.66, 5.564, 4.939], [5.187, 6.088, 9.086], [3.01, 8.451, 5.591], [9.274, 4.43, 4.785], [8.631, 2.825, 7.091], [2.949, 1.063, 3.372], [0.281, 4.481, 7.198], [2.364, 3.805, 2.712], [5.673, 10.572, 2.475], [9.279, 9.525, 1.781], [9.229, 4.876, 9.091], [8.007, 0.922, 2.234], [9.517, 7.17, 1.397], [0.762, 10.581, 2.72], [3.132, 4.943, 10.343], [8.7, 7.412, 4.761], [4.83, 2.601, 9.367], [6.933, 4.048, 5.113], [7.704, 6.024, 3.076], [2.949, 5.549, 7.514], [4.944, 2.485, 4.09], [1.758, 1.632, 1.002], [7.987, 6.064, 6.95], [9.48, 7.428, 9.445], [3.054, 3.14, 7.635], [6.975, 1.238, 0.084], [6.86, 3.662, 0.14], [1.235, 8.135, 0.24], [0.474, 10.118, 5.73], [2.686, 0.532, 6.721], [9.044, 8.931, 7.152], [7.036, 8.534, 2.312], [2.619, 0.743, 9.365], [8.461, 9.678, 10.174], [4.747, 7.741, 7.018], [6.742, 7.965, 8.554], [4.771, 10.451, 7.717]], "Si": [[1.489, 4.904, 10.162], [2.166, 0.484, 2.095], [5.806, 2.409, 0.029]], "Ti": [[9.879, 3.225, 8.353], [5.32, 3.541, 5.741], [6.846, 4.928, 1.821], [3.813, 1.464, 8.069], [7.938, 9.334, 8.443], [4.063, 4.614, 8.584], [1.036, 1.119, 6.239], [2.033, 4.386, 6.375], [6.205, 6.445, 7.346], [9.726, 0.56, 3.156], [6.087, 1.753, 2.886], [9.817, 8.838, 5.507], [8.475, 2.776, 5.307], [1.508, 7.327, 5.251], [8.44, 2.511, 0.907], [4.931, 8.016, 5.116], [3.044, 2.795, 3.976], [4.74, 9.093, 1.897], [2.122, 9.393, 9.883], [6.231, 0.445, 6.281], [8.831, 5.985, 0.051], [3.427, 9.177, 7.348], [5.274, 7.777, 9.905], [0.976, 1.508, 9.997], [7.415, 10.075, 1.132], [8.605, 7.997, 2.933], [10.223, 6.216, 8.036], [10.096, 8.666, 0.252], [7.93, 5.736, 5.003]]}}, "run_times": ["melt and quench on the learned potential PET-MAD-S 1.6 (with VASP's single points, to correct its pressure), 6 runs (98 to 103 atoms): 4,069 to 7,857 s each on 4 vCPUs (AMD EPYC, Intel Xeon).", "r²SCAN+rVV10 relaxation in VASP, 6 runs (98 to 103 atoms): 692 to 10,672 s each on 16 vCPUs (AMD EPYC, Intel Xeon).", "r²SCAN response to a field in VASP, 4 runs (98 to 103 atoms): 979 to 1,977 s each on 16 vCPUs (AMD EPYC, Intel Xeon).", "r²SCAN+rVV10 force constants in VASP, 4 runs (98 to 103 atoms): 722 to 2,069 s each on 16 vCPUs (AMD EPYC, Intel Xeon).", "r²SCAN+rVV10 elastic constants in VASP, with no result, 2 runs: 2,511 to 2,855 s each on 16 vCPUs (AMD EPYC, Intel Xeon).", "HSE06 levels in VASP, 4 runs (98 to 103 atoms): 300 to 386 s each on 16 vCPUs (AMD EPYC, Intel Xeon).", "r²SCAN optical spectrum in VASP, 4 runs (98 to 103 atoms): 682 to 1,045 s each on 16 vCPUs (AMD EPYC, Intel Xeon).", "r²SCAN response to a field in VASP (again, by damped steps, as the Born charges had missed their sum rule) (103 atoms): 4,077 s on 16 vCPUs (AMD EPYC).", "r²SCAN+rVV10 elastic constants in VASP, 4 runs (98 to 103 atoms): 2,301 to 5,326 s each on 16 vCPUs (AMD EPYC)."]}